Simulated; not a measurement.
{"step": "CH2CO* → CHCO* + H*", "face": "W(110)", "about": "Part of a network of reactions for the thermal atomic layer deposition of W on itself. The slab was cut from the crystal at rev-vdW-DF2's lattice (a = 3.172 Å), and is 6.7 Å thick, with its lowest 50% of atoms held. In rev-vdW-DF2's tests of this slab with Cl, CO and an adatom, a finer k-mesh than the energies' moved an energy of adsorption by up to 0.04 eV (2.1%), a wider cell (where the site was the same) by 0.010 eV (0.5%), and more held layers by 0.02 eV (0.8%), where the percentages are of those energies' mean size.", "method": "Plane-wave PAW DFT in our DFT code. rev-vdW-DF2 made the structures and vibrations, from starts that learned potentials proposed, and r²SCAN+rVV10, optB88-vdW and RPBE are single points on those structures. optB88-vdW is close kin to rev-vdW-DF2, so their agreement shows little, and RPBE has no dispersion, so it binds large fragments too weakly. A star marks what is adsorbed. Each fragment is alone in its cell on a clean face, where a film that grows is crowded and rough. Energies are electronic, with no zero-point energy unless they say so. The slab is W64, with its lowest 32 atoms held, in a cell of 1.14 nm² by 22.5 Å, with a dipole correction. Its k-mesh is 3×3 for structures and 3×3 for energies, which are extrapolated from a Gaussian smearing of 0.2 eV. Each energy had a search for lower electronic states. rev-vdW-DF2's also tested for a magnet, and the other methods have spin only where it found one. Wavenumbers are with the slab held still, so by the reduced mass the stretch of a bond to one of its atoms is too low, by up to about half where that atom is much the lighter. Reactants and products are each at their lowest found, and apart, from runs that aren't among those timed here. Free molecules and solids were relaxed in rev-vdW-DF2 too, in cells and meshes of their own, and each method has one cutoff for them and the slab. Atoms count as bonded within 1.22 times the sum of their covalent radii plus 0.1 Å, and hollows of different stacking aren't told apart.", "search": "The learned potential PET-MAD began 18 scans and 40 guesses with the bonds half made, and refined the lowest, which it also tried at 24 other places. Another learned potential climbed from 32 copies of the lowest tops. DFT tried 2 of the lowest paths, and a lower one may exist. Moves between sites and conformers are taken to be faster than the step. One calculator jumped between all these structures, which is the likely cause of any warning on its trajectory's energy.", "known_errors": ["Against 15 barriers of small molecules on Ru, Rh, Ir and NiAl, derived from measurements (three are those of functionals that match molecular beams, one of them RPBE), the mean absolute error was 0.41 eV (46% of the mean size) in rev-vdW-DF2, 0.50 (55%) in r²SCAN+rVV10, 0.35 (39%) in optB88-vdW and 0.16 (18%) in RPBE. On average rev-vdW-DF2 put the 7 from the gas 0.56 eV (77%) too low, the 5 splittings on the surface 0.29 eV (31%) too low and the 3 recombinations 0.28 eV (22%) too high. In rev-vdW-DF2, 29 differences between them of over 0.2 eV (0.87 on average) were 58% off, and 86% had the right sign. So rev-vdW-DF2 missed our pass mark (0.2 eV and 25%, with differences under 50% off and 85% right in sign). RPBE met it. Trends between faces are barely tested. No measured case had a halogen, a precursor or a large ligand, or was on Mo or a silicide.", "A random 162 steps were searched again on PET-MAD alone, about three times as hard and from another seed. In rev-vdW-DF2 its top was over 0.1 eV lower (about 14% of a typical barrier) in 24, and that much higher in 11. Only 10 of the lower ones were converged saddles that lead to the products, and those were at most 0.5 eV lower.", "As a test of the program alone, VASP made r²SCAN+rVV10 single points on the same structures for 1099 steps of smaller fragments without spin. Its barriers differed from our DFT code's by a mean 0.004 eV (0.6% of their mean size), and by at most 0.03."], "outcome": "The top is a saddle that was converged on DFT's forces, with a negative curvature along its mode. DFT relaxations from its two sides gave the structures before and after it. Those could stop at 0.05 eV/Å, so either may be a shelf and no true minimum.", "top_above_the_reactants_eV": {"rev-vdW-DF2": 0.51, "r²SCAN+rVV10": 0.5, "optB88-vdW": 0.62, "RPBE": 0.49, "range": "0.13 eV, 25% of their mean size (0.12 eV without RPBE)"}, "top_above_the_free_molecule_eV": {"rev-vdW-DF2": -2.48, "r²SCAN+rVV10": -2.82, "optB88-vdW": -2.31, "RPBE": -1.53, "range": "1.29 eV, 56% of their mean size (0.51 eV without RPBE)", "signs": "agree"}, "reaction_energy_eV": {"rev-vdW-DF2": -0.71, "r²SCAN+rVV10": -0.88, "optB88-vdW": -0.59, "RPBE": -0.76, "range": "0.29 eV, 39% of their mean size (0.29 eV without RPBE)", "signs": "agree"}, "rates": {"about": "By transition-state theory, at kT/h over the highest in free energy of the top and the two sides, with no tunnelling, diffusion or count of equivalent paths. Where two fragments meet, a constant is per site, and is to be multiplied by both coverages. The adsorbate's atoms vibrate harmonically on a rigid slab, with imaginary modes and those under 50 cm⁻¹ raised to that, which understates the entropy of what is loosely bound.", "°C": [200, 300, 400], "forward": {"rev-vdW-DF2_zero_point_change_to_the_top_eV": -0.15, "rev-vdW-DF2_prefactor_over_the_top_at_300_°C_per_s": "9.3e+12", "log10_rate_constant_per_s": {"rev-vdW-DF2": [9.1, 9.9, 10.4], "r²SCAN+rVV10": [9.3, 10.0, 10.5], "optB88-vdW": [8.0, 8.9, 9.5], "RPBE": [9.3, 10.0, 10.5], "range": [1.3, 1.1, 1.0], "range_without_RPBE": [1.3, 1.1, 1.0]}}, "backward": {"rev-vdW-DF2_zero_point_change_to_the_top_eV": -0.02, "rev-vdW-DF2_prefactor_over_the_top_at_300_°C_per_s": "9.3e+12", "log10_rate_constant_per_s": {"rev-vdW-DF2": [0.2, 2.4, 4.0], "r²SCAN+rVV10": [-1.5, 1.1, 2.9], "optB88-vdW": [0.3, 2.5, 4.1], "RPBE": [-0.2, 2.2, 3.8], "range": [1.8, 1.4, 1.2], "range_without_RPBE": [1.8, 1.4, 1.2]}}, "from_the_gas": {"about": "Of an ideal gas that is trapped at every collision, and then either leaves or takes this step, on 15 sites a nm².", "collisions_per_site_and_s_at_10_Pa": [12000.0, 11000.0, 10000.0], "log10_chance_per_collision": {"rev-vdW-DF2": [0.0, 0.0, 0.0], "r²SCAN+rVV10": [0.0, 0.0, 0.0], "optB88-vdW": [0.0, 0.0, 0.0], "RPBE": [0.0, 0.0, 0.0], "range": [0.0, 0.0, 0.0], "range_without_RPBE": [0.0, 0.0, 0.0]}}}, "in_rev-vdW-DF2": {"apart": {"CH2CO*": "C to 1 W; C to 3 W; O to 2 W", "CHCO*": "C to 3 W (×2); O to 1 W", "H*": "H to 3 W"}, "along_the_path": {"before": {"eV_against_the_top_on_the_structures_mesh": -0.24, "parting_C1–H2_Å": 1.1, "bonded": "C to 2 W; H to 1 W; C to 3 W; O to 1 W"}, "top": {"eV_against_the_top_on_the_structures_mesh": 0.0, "parting_C1–H2_Å": 1.42, "bonded": "C to 3 W (×2); H to 1 W; O to 1 W"}, "after": {"eV_against_the_top_on_the_structures_mesh": -1.18, "parting_C1–H2_Å": 3.24, "bonded": "C to 3 W (×2); H to 3 W; O to 1 W"}}, "at_the_top": {"bonds_to_the_slab_Å": {"C1–W(s)": [2.25, 2.29, 2.63], "H2–W(s)": [1.84], "C4–W(s)": [2.14, 2.19, 2.49], "O5–W(s)": [2.11]}, "own_bonds_Å": {"C1–H3": 1.1, "C1–C4": 1.46, "C4–O5": 1.32}, "bader_charge_e": -1.46, "bader_charges_e": {"C1": -0.49, "H2": -0.12, "H3": 0.1, "C4": 0.09, "O5": -1.04}, "work_function_eV": {"clean": 5.02, "with_it": 4.97}, "d_band_centre_of_the_bonded_atoms_when_clean_eV": 0.0, "largest_move_of_a_slab_atom_Å": 0.17, "wavenumbers_cm-1": "693i 171 252 267 341 376 463 566 670 842 1011 1061 1258 1680 2986", "structure_Å": "C1 0.00 0.00 1.70; H2 0.81 1.16 1.76; H3 -0.42 0.20 2.70; C4 0.81 -1.21 1.53; O5 1.86 -1.66 2.18; W(s) -0.51 -1.96 0.02; W(s) -1.44 0.65 0.04; W(s) 1.36 0.72 0.06; W(s) 2.32 -1.97 0.14"}}, "notes": ["No barrier was sought between the gas and its adsorbed state."], "run_times": ["a search for a fragment's poses with the learned potential PET-MAD (69 atoms): 246 s on 16 vCPUs (AMD EPYC).", "a search for a step's saddles with the learned potential PET-MAD (69 atoms): 680 s on 16 vCPUs (AMD EPYC).", "rev-vdW-DF2 search for a saddle and its ends in our DFT code, with the learned potential PET-MAD choosing the steps (69 atoms): 1,006 s on 16 vCPUs (AMD EPYC).", "rev-vdW-DF2 relaxation of a slab in our DFT code (64 atoms): 78 s on 16 vCPUs (Intel Xeon).", "rev-vdW-DF2 single point on a slab in our DFT code, with a search for lower electronic states, 3 runs (64 to 69 atoms): 35 to 458 s each on 16 vCPUs (AMD EPYC).", "r²SCAN+rVV10 single point on a slab in our DFT code, with a search for lower electronic states, 2 runs (64 to 69 atoms): 127 to 196 s each on 16 vCPUs (AMD EPYC, Intel Xeon).", "optB88-vdW single point on a slab in our DFT code, with a search for lower electronic states, 2 runs (64 to 69 atoms): 74 to 75 s each on 16 vCPUs (AMD EPYC).", "RPBE single point on a slab in our DFT code, with a search for lower electronic states, 2 runs (64 to 69 atoms): 36 to 62 s each on 16 vCPUs (AMD EPYC).", "searches for saddles and their ends with a learned potential, and not DFT (69 atoms): 23 s on one shared H100.", "rev-vdW-DF2 force constants of an adsorbate by finite differences in our DFT code (69 atoms): 2,036 s on 16 vCPUs (Intel Xeon)."]}